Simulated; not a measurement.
{"formula": "Ca2YHfAs4", "space_group": "P2/m", "property": "plasma frequency and Fermi velocity", "method": {"name": "r²SCAN", "program": "The DFT code and BoltzTraP2 26.3.1", "known_error": "In our tests on 28 metals, its plasma frequencies missed the measured ones by 13% in the median and were mostly too high, most of all in the magnets Fe and FeSn, at 1.7 and 2.6 times the measured."}, "notes": ["BoltzTraP2 interpolated the bands from 288 irreducible k-points. The sums over the Fermi surface are at 300 K, without spin–orbit coupling. The plasma frequency is Drude's, unscreened. All electrons are taken to have one mean free path λ, which isn't calculated. Correlations that make electrons heavier are left out."], "values": {"plasma_frequency_eV": 2.91, "rms_fermi_velocity_1e5_m_per_s": 5.0, "resistivity_times_mean_free_path_1e-16_ohm_m2": 31.1, "lowest_plasma_frequency_eV": 2.32, "highest_plasma_frequency_eV": 3.18, "resistivity_times_mean_free_path_along_best_axis_1e-16_ohm_m2": 26.2, "resistivity_times_mean_free_path_along_worst_axis_1e-16_ohm_m2": 49.8}, "structure": {"cell": {"a": 7.027, "b": 4.031, "c": 7.214, "beta": 108.65}, "sites": [["Ca", "1a", 0, 0, 0], ["Ca", "1e", 0.5, 0.5, 0], ["Y", "1f", 0, 0.5, 0.5], ["Hf", "1g", 0.5, 0, 0.5], ["As", "2m", 0.2577, 0, 0.7321], ["As", "2n", 0.2703, 0.5, 0.2743]], "relaxed_in": "r²SCAN", "starting_structure": "a calculated one from the Alexandria database"}, "ground_state": {"method": "r²SCAN", "program": "dft", "energy_above_hull_meV_per_atom": 58, "magnetic_order": "none"}, "notes_on_the_results": {"notes": ["The plasma frequency is 3.18 eV at 2° from a, 3.13 along b and 2.32 at 2° from the normal to the ab plane, with a root mean square of 2.91. On their own k-mesh, these sums have 0.31 states per eV and atom at the Fermi level.", "The resistivity times λ is 49.8 × 10⁻¹⁶ Ω m² at 4° from the normal to the ab plane and 26.2 across that direction, with a harmonic mean of 31.1."]}, "run_times": {"this_property": ["r²SCAN single point with band energies, 3 runs (8 atoms, 240 k-points): from 11 s (bands at 113 k-points) to 11 s (bands at 320 k-points) on 16 vCPUs (AMD EPYC), summing to 33 s.", "BoltzTraP2, band interpolation and Boltzmann transport, 2 runs (8 atoms, 5 bands): 5 s (113 irreducible k-points) and 5 s (288 irreducible k-points) on 4 vCPUs (AMD EPYC).", "Together these used 9.5 vCPU-minutes."]}}